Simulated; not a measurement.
{"material": "amorphous SiO₂/largely crystalline HfO₂ with an oxide layer of 50% In and 50% Th", "family": "dipole layers between amorphous silica and largely crystalline hafnia", "design": {"dopant": "Th", "codopant": "In", "share": 50}, "added_cations_1e14_per_cm2": {"In": 3.63, "Th": 3.63}, "method": "Learned potentials made this structure. NEP89 quenched the two films, and PET-MAD relaxed them, and then, with every mass set to 25 u, melted the middle of the stack at 5000 K, held it at 3200 K for 4.5 ps, cooled it to 1400 K in 9 ps and then to 100 K, and relaxed it. r²SCAN at 500 eV (PAW, Γ point, dipole correction) then relaxed it for up to 12 steps, towards 0.12 eV/Å. Atoms tagged 0 stayed where the potentials put them, and those tagged 2 moved as one body. The undoped stacks' and crystalline oxides' values were calculated beforehand in the DFT code, with the same PAW files. A threshold shift is the vacuum step of a blank, which is the same stack with a layer of HfO₂, less this stack's.", "check_against_measurements": "This method missed its check: for six elements, differences between mean shifts were 0.32 V off, where 0.25 was allowed and predicting no change gives 0.44. That supports a large change's direction, and not its size. The other quantities are unchecked. No measured shift was compared for In. No measured shift was compared for Th.", "limits": "There is no silicon channel, gate metal or fixed charge, and the layer was put at the interface by hand. The potentials have no explicit long-range electrostatics. PET-MAD's energies favour large dipoles more than r²SCAN's do, so it probably exaggerates differences between layers. The slab's free faces can set its gap. The melt's height is fixed by an assumed volume for each oxide, which the added thickness mostly repeats.", "note": "This is one small glass. Its step scatters from glass to glass by 0.6 to 1.2 V, depending on the layer, so only the mean of many is a prediction. A state's shares are as the DFT code divides it among the atoms, and another division would give other shares.", "zero_of_the_shifts": "The blank only adds HfO₂ to HfO₂, which should shift nothing, yet its vacuum step lies 0.26 ± 0.05 V from that of the stack with no layer, for an unknown cause. So the zero of these shifts is unsure by about that much, and those from the blank were mostly more negative than the measured ones. This layer's mean shift is negative from the blank and positive from the stack with no layer, so the calculation doesn't show which way it moves a threshold.", "threshold_shift_of_all_cells_V": {"mean": -0.2, "standard_error": 0.065, "cells": 126, "mean_from_the_stack_with_no_layer": 0.063}, "r2SCAN": {"vacuum_step_hafnia_less_silica_eV": 1.02, "slab_gap_eV": 2.942, "highest_filled_state_shares": {"O": 0.96, "Si": 0.0, "Hf": 0.04, "Th": 0.0, "In": 0.0}, "lowest_empty_state_shares": {"O": 0.63, "Si": 0.24, "Hf": 0.01, "Th": 0.0, "In": 0.11}, "threshold_shift_V": -1.988, "largest_force_left_eV_per_angstrom": 0.108, "dopants": {"In": {"effective_coordination_number": 4.19, "oxygen_bond_angstrom": 2.096, "share_of_its_oxygens_on_Si": 0.36, "share_of_its_oxygens_on_Hf": 0.71}, "Th": {"effective_coordination_number": 6.38, "oxygen_bond_angstrom": 2.368, "share_of_its_oxygens_on_Si": 0.14, "share_of_its_oxygens_on_Hf": 0.95}}, "Si_O_Si_bridges": 43, "oxygens_on_one_Si": 9, "O_O_bonds": 0}, "structure_from_the_learned_potentials": {"cell_angstrom": [10.5, 10.5, 30.0], "elements": "O O O Si O O Si O O Si Si Si O O Si Si O Si O Si O Si Si Si O O Si O Si O O O Si Si O O Si O O Si O O Si O O O O O O O O O O Si O Si Si O O Si O O O O O O O O Si O O O O Hf Hf O O O O O O O O Hf Hf O O Hf O O O Hf O O O O Hf Hf O O O O Hf O Hf O O O Hf O Hf Hf O O O O O Hf Hf Hf O O O Hf Hf O O Hf O Hf O O O Hf O Hf O O O O Hf O Hf O O O O O Th O O O Th O O O Th Th In O In O O In O In", "tags": "0110111100111100010000100000110111010111101111010000110011100111100010102121122122212112121111111122221112222122121112211221221112222211211222111111111111111111111111", "positions_angstrom": [[9.99, 1.163, 5.611], [6.852, 1.219, 11.108], [8.941, 7.906, 14.376], [6.334, 0.602, 7.4], [10.218, 8.098, 9.538], [3.029, 2.891, 15.38], [7.592, 4.306, 13.856], [0.485, 9.084, 11.692], [8.33, 4.993, 8.103], [7.31, 4.896, 9.367], [0.094, 1.607, 9.46], [3.733, 7.953, 9.667], [8.39, 9.564, 10.746], [0.815, 2.646, 10.435], [10.016, 8.405, 7.991], [2.273, 7.023, 7.221], [2.165, 5.665, 6.323], [7.428, 6.695, 11.777], [5.89, 4.426, 8.687], [10.462, 2.546, 6.4], [2.137, 4.033, 8.392], [7.879, 7.685, 6.177], [4.144, 4.155, 11.83], [8.198, 4.75, 6.486], [9.816, 9.944, 7.49], [5.176, 10.099, 6.848], [4.969, 8.501, 7.07], [7.59, 0.715, 6.382], [6.95, 2.762, 11.55], [7.12, 6.246, 10.226], [8.616, 7.689, 7.615], [5.436, 3.223, 11.854], [1.252, 3.507, 11.708], [9.626, 8.553, 10.978], [2.608, 6.528, 8.746], [7.662, 3.7, 10.426], [9.007, 10.452, 6.165], [3.835, 4.587, 10.285], [4.388, 5.442, 12.774], [7.82, 0.408, 10.106], [0.541, 9.277, 15.099], [3.49, 7.952, 6.626], [4.56, 7.042, 12.458], [8.908, 7.344, 11.748], [9.056, 1.39, 9.852], [8.732, 9.885, 16.081], [8.546, 9.016, 5.414], [2.819, 3.294, 12.261], [6.987, 0.029, 8.766], [0.841, 7.789, 7.27], [8.214, 6.169, 5.644], [1.482, 3.083, 6.039], [4.153, 7.062, 10.866], [9.462, 9.418, 14.646], [6.249, 7.796, 6.332], [5.566, 3.624, 7.288], [2.434, 5.001, 9.64], [6.14, 7.494, 12.383], [0.947, 0.254, 9.7], [2.477, 4.132, 6.807], [10.492, 2.224, 7.982], [7.751, 2.879, 12.985], [2.26, 0.459, 12.132], [2.757, 9.12, 10.099], [6.099, 5.998, 18.349], [5.664, 2.043, 7.601], [4.088, 3.887, 6.66], [4.992, 8.235, 8.659], [1.645, 10.037, 11.004], [6.736, 4.058, 6.24], [1.372, 4.999, 10.875], [9.41, 3.754, 6.056], [3.647, 0.486, 22.572], [8.752, 0.683, 20.395], [2.234, 5.743, 23.057], [10.31, 2.041, 20.664], [6.158, 9.331, 16.908], [8.855, 2.245, 24.537], [8.857, 9.24, 24.538], [8.716, 0.716, 18.399], [1.119, 0.494, 22.772], [6.37, 3.995, 22.772], [0.797, 9.244, 24.584], [8.58, 7.537, 20.408], [10.151, 0.493, 24.164], [6.334, 4.325, 14.813], [8.325, 2.2, 16.004], [2.235, 9.243, 23.058], [9.009, 4.39, 14.652], [8.856, 5.745, 24.54], [7.452, 5.953, 20.868], [6.762, 4.583, 19.494], [8.606, 8.086, 18.505], [3.867, 7.426, 16.017], [2.972, 4.771, 17.418], [10.352, 9.878, 19.957], [1.554, 7.317, 20.297], [2.504, 6.789, 17.277], [8.898, 7.488, 22.58], [3.605, 9.241, 24.53], [8.899, 0.489, 22.581], [0.796, 2.244, 24.585], [7.267, 0.657, 17.004], [4.961, 3.799, 19.986], [2.534, 8.551, 14.93], [6.371, 0.496, 22.772], [3.645, 3.99, 22.574], [1.117, 3.993, 22.769], [4.898, 7.493, 24.159], [8.88, 4.211, 19.144], [7.487, 9.244, 23.065], [2.233, 2.244, 23.057], [2.039, 9.166, 20.967], [6.044, 2.244, 24.586], [1.93, 5.371, 20.975], [7.307, 2.105, 20.903], [0.775, 1.642, 15.487], [4.898, 0.492, 24.158], [10.151, 3.993, 24.163], [1.639, 2.797, 17.025], [2.603, 2.244, 20.908], [1.12, 7.493, 22.771], [6.372, 7.495, 22.774], [3.069, 4.433, 19.514], [4.898, 3.993, 24.158], [6.045, 5.743, 24.586], [3.166, 6.539, 19.245], [8.675, 3.983, 16.986], [8.301, 5.962, 16.601], [7.485, 2.244, 23.064], [3.603, 2.242, 24.528], [3.605, 5.745, 24.529], [0.798, 5.742, 24.584], [10.15, 7.492, 24.163], [1.273, 0.996, 18.189], [10.396, 4.106, 20.494], [3.647, 7.489, 22.573], [3.49, 0.118, 19.522], [10.21, 6.354, 20.529], [8.896, 3.992, 22.581], [7.486, 5.744, 23.066], [6.045, 9.246, 24.585], [1.587, 0.605, 20.197], [3.575, 2.408, 18.003], [3.549, 7.945, 13.266], [7.764, 9.355, 20.941], [5.967, 0.746, 18.71], [0.89, 7.524, 18.44], [4.916, 3.616, 16.405], [0.124, 4.08, 16.73], [0.425, 3.1, 12.99], [6.811, 3.439, 17.79], [10.482, 9.582, 17.63], [3.281, 10.4, 14.983], [9.233, 0.118, 13.596], [2.307, 9.028, 17.066], [4.958, 1.466, 20.5], [4.069, 0.048, 17.285], [9.577, 2.045, 14.308], [7.562, 5.4, 12.695], [9.879, 6.288, 15.252], [1.211, 3.746, 19.068], [5.555, 1.458, 16.161], [7.01, 7.51, 17.256], [1.324, 6.74, 15.582], [2.291, 1.466, 13.991]]}, "structure_after_r2SCAN": {"cell_angstrom": [10.5, 10.5, 30.0], "elements": "O O O Si O O Si O O Si Si Si O O Si Si O Si O Si O Si Si Si O O Si O Si O O O Si Si O O Si O O Si O O Si O O O O O O O O O O Si O Si Si O O Si O O O O O O O O Si O O O O Hf Hf O O O O O O O O Hf Hf O O Hf O O O Hf O O O O Hf Hf O O O O Hf O Hf O O O Hf O Hf Hf O O O O O Hf Hf Hf O O O Hf Hf O O Hf O Hf O O O Hf O Hf O O O O Hf O Hf O O O O O Th O O O Th O O O Th Th In O In O O In O In", "tags": "0110111100111100010000100000110111010111101111010000110011100111100010102121122122212112121111111122221112222122121112211221221112222211211222111111111111111111111111", "positions_angstrom": [[9.99, 1.163, 5.611], [6.888, 1.222, 11.113], [9.175, 7.977, 14.252], [6.334, 0.602, 7.4], [10.247, 8.112, 9.526], [3.328, 2.904, 15.324], [7.758, 4.33, 13.842], [0.536, 9.104, 11.66], [8.33, 4.993, 8.103], [7.31, 4.896, 9.367], [0.124, 1.626, 9.472], [3.766, 7.955, 9.691], [8.415, 9.556, 10.725], [0.852, 2.686, 10.412], [10.016, 8.405, 7.991], [2.273, 7.023, 7.221], [2.165, 5.665, 6.323], [7.5, 6.683, 11.757], [5.89, 4.426, 8.687], [10.462, 2.546, 6.4], [2.137, 4.033, 8.392], [7.879, 7.685, 6.177], [4.172, 4.139, 11.818], [8.198, 4.75, 6.486], [9.816, 9.944, 7.49], [5.176, 10.099, 6.848], [4.969, 8.501, 7.07], [7.59, 0.715, 6.382], [6.986, 2.767, 11.576], [7.152, 6.256, 10.202], [8.616, 7.689, 7.615], [5.448, 3.19, 11.842], [1.269, 3.566, 11.692], [9.67, 8.572, 10.975], [2.608, 6.528, 8.746], [7.658, 3.686, 10.401], [9.007, 10.452, 6.165], [3.856, 4.559, 10.264], [4.454, 5.433, 12.735], [7.841, 0.41, 10.109], [0.792, 9.333, 14.94], [3.49, 7.952, 6.626], [4.65, 7.026, 12.427], [8.976, 7.328, 11.696], [9.087, 1.376, 9.838], [9.02, 9.942, 16.0], [8.546, 9.016, 5.414], [2.829, 3.309, 12.25], [6.987, 0.029, 8.766], [0.841, 7.789, 7.27], [8.214, 6.169, 5.644], [1.482, 3.083, 6.039], [4.234, 7.027, 10.83], [9.702, 9.481, 14.549], [6.249, 7.796, 6.332], [5.566, 3.624, 7.288], [2.462, 5.005, 9.633], [6.221, 7.487, 12.362], [0.998, 0.285, 9.686], [2.477, 4.132, 6.807], [10.492, 2.224, 7.982], [7.81, 2.893, 12.979], [2.357, 0.477, 12.094], [2.773, 9.106, 10.083], [6.45, 5.981, 18.33], [5.664, 2.043, 7.601], [4.088, 3.887, 6.66], [4.992, 8.235, 8.659], [1.697, 10.06, 10.994], [6.736, 4.058, 6.24], [1.406, 5.048, 10.855], [9.41, 3.754, 6.056], [4.022, 0.584, 22.503], [9.075, 0.76, 20.331], [2.609, 5.84, 22.988], [10.642, 2.1, 20.598], [6.473, 9.337, 16.857], [9.23, 2.342, 24.468], [9.232, 9.338, 24.469], [9.033, 0.777, 18.331], [1.494, 0.591, 22.703], [6.745, 4.092, 22.703], [1.172, 9.341, 24.515], [8.938, 7.606, 20.364], [10.526, 0.59, 24.095], [6.526, 4.413, 14.821], [8.6, 2.252, 15.94], [2.61, 9.34, 22.988], [9.185, 4.466, 14.595], [9.231, 5.842, 24.47], [7.808, 6.025, 20.8], [7.116, 4.582, 19.496], [8.914, 8.155, 18.458], [4.1, 7.481, 15.96], [3.268, 4.793, 17.374], [10.668, 9.938, 19.889], [1.91, 7.398, 20.248], [2.757, 6.801, 17.219], [9.274, 7.585, 22.51], [3.98, 9.338, 24.461], [9.274, 0.586, 22.512], [1.172, 2.341, 24.516], [7.568, 0.695, 16.957], [5.273, 3.83, 19.865], [2.731, 8.581, 14.887], [6.746, 0.593, 22.702], [4.021, 4.088, 22.505], [1.493, 4.09, 22.7], [5.274, 7.59, 24.09], [9.224, 4.269, 19.087], [7.862, 9.341, 22.996], [2.608, 2.341, 22.988], [2.366, 9.254, 20.905], [6.42, 2.341, 24.516], [2.324, 5.47, 20.925], [7.64, 2.214, 20.808], [1.065, 1.648, 15.403], [5.273, 0.589, 24.088], [10.526, 4.09, 24.094], [1.943, 2.807, 16.982], [2.955, 2.326, 20.823], [1.495, 7.59, 22.702], [6.747, 7.592, 22.705], [3.384, 4.502, 19.489], [5.274, 4.09, 24.089], [6.42, 5.84, 24.517], [3.49, 6.627, 19.149], [8.976, 4.04, 16.943], [8.643, 6.026, 16.571], [7.86, 2.342, 22.995], [3.979, 2.338, 24.458], [3.981, 5.842, 24.46], [1.174, 5.839, 24.514], [10.526, 7.59, 24.094], [1.528, 1.048, 18.131], [10.711, 4.178, 20.439], [4.023, 7.586, 22.503], [3.788, 0.165, 19.429], [10.567, 6.413, 20.483], [9.271, 4.089, 22.512], [7.861, 5.841, 22.997], [6.42, 9.343, 24.516], [1.899, 0.684, 20.138], [3.863, 2.384, 17.914], [3.627, 7.956, 13.171], [8.115, 9.437, 20.88], [6.279, 0.735, 18.653], [1.197, 7.589, 18.411], [5.21, 3.585, 16.455], [0.416, 4.052, 16.67], [0.352, 3.289, 12.916], [7.164, 3.434, 17.777], [10.763, 9.632, 17.584], [3.605, 10.378, 14.905], [9.436, 0.18, 13.504], [2.532, 9.078, 16.976], [5.268, 1.504, 20.416], [4.404, -0.03, 17.223], [9.834, 2.066, 14.292], [7.66, 5.376, 12.632], [10.102, 6.356, 15.12], [1.542, 3.812, 19.029], [5.854, 1.45, 16.116], [7.32, 7.519, 17.26], [1.539, 6.784, 15.532], [2.612, 1.442, 13.994]]}, "run_times": ["melt and quench of 2 cells with the learned potential PET-MAD, 64 runs (166 atoms): 2,127 to 7,478 s each on 4 vCPUs (AMD EPYC, Intel Xeon).", "r²SCAN relaxation, 128 runs (166 atoms): 109 to 1,569 s each on 16 vCPUs (AMD EPYC, Intel Xeon).", "HSE06 single point, 4 runs (166 atoms): 486 to 1,029 s each on 16 vCPUs (AMD EPYC, Intel Xeon)."]}